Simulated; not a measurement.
{"title": "PH₃(g) + H* → PH₂* + H₂(g), at a surface Si atom on H-covered Si₀.₅Ge₀.₅(001)-2×1, strained to the lattice of Si (−2.0%)", "sort": "exchange with a surface group", "process": "epitaxy on Si₀.₅Ge₀.₅ from the vapour, or its doping, pretreatment or contamination", "equation": "PH₃(g) + H* → PH₂* + H₂(g)", "surface": "H-covered Si₀.₅Ge₀.₅(001)-2×1, strained to the lattice of Si (−2.0%): rows of dimers, eight to a cell. Each dangling bond bears H. The site is a surface Si atom. In the equation, * marks a group on the surface.", "molecules": ["phosphine"], "series": [{"series": "exchange with a surface group, as the crystal changes (reaction: PH₃(g) + H* → PH₂* + H₂(g); face: (001)-2×1; cover of the other sites: H; strain: that of growth on Si; at a surface Si atom)", "what_changes": "the crystal", "here": "Si₀.₅Ge₀.₅"}, {"series": "exchange with a surface group, as the reaction changes (crystal: Si₀.₅Ge₀.₅; face: (001)-2×1; cover of the other sites: H; strain: that of growth on Si; at a surface Si atom)", "what_changes": "the reaction", "here": "PH₃(g) + H* → PH₂* + H₂(g)"}], "method": {"slab": "The slab has 7 atomic layers, and was built, before its strain, at the weighted mean of the r²SCAN+rVV10 lattice constants of Si and Ge. Its atoms are in one fixed random arrangement, apart from the site's, and other arrangements would give other values. Its lowest two layers are held, as is the underside's ending of H. The top's reconstruction and cover were chosen, and weren't tested against others. For this record DFT relaxed all but the 64 held atoms of the slab's 160 (Ge₅₅Si₅₇H₄₈), in a periodic cell of 15.37 by 15.37 Å at 90° (2.36 nm²) that is 27.5 Å high.", "dft": "Plane-wave PAW DFT in our DFT code, with a cutoff of 510 eV (around which the plane waves fade out), the single k-point (0.25, 0.25), Gaussian smearing of 0.02 eV and a dipole correction. Each gas is one molecule in a box, at the same cutoff. Structures were converged on r²SCAN+rVV10's own forces, to 0.03 eV/Å unless a doubt says otherwise, by our optimiser, in which a learned potential only chooses the next point. Each energy is then a single point with a search for lower electronic states, magnetic ones included. The values in HSE06-D3(BJ), rev-vdW-DF2, RPBE and ωB97M-V are such single points on r²SCAN+rVV10's structures, and not those methods' own minima or saddles. RPBE has no dispersion term, so can put a state that dispersion binds, as it does a large adsorbed molecule, far too high.", "search": "Paths were searched with the potential PET-MAD (PET-MAD-S 1.6, learned from r²SCAN without spin), with D3(BJ) added. From 1 choice of reacting atoms it relaxed 144 poses with the bonds half made, tried to climb from 26 of them to saddles, and drove the bonds from 10 other starts, and found 26 paths, repeats included. 6 of the lowest paths were then tried in DFT. The record gives one that runs downhill from the gas if there is one, and otherwise the lowest, preferring those without side reactions. Each saddle has a negative curvature in DFT, and was followed down on both sides. A lower path, or another reaction altogether, may exist. Any barrier between the gas and the path's start wasn't searched for in DFT.", "clusters": "A value “on a cluster” is the slab's in ωB97M-V, plus the named method's less ωB97M-V's on H13GePSi3, which is cut from each structure around the reacting atoms, with H on its 8 cut bonds. A gas is its own cluster. Those runs are our DFT code's, all-electron and scalar-relativistic, with the functionals in x2c-TZVPPall with added diffuse functions, and with no counterpoise correction. CCSD(T) is on restricted Hartree–Fock orbitals, with a frozen core and frozen natural orbitals, in x2c-TZVPPall, and MP2 adds the step to x2c-QZVPPall with diffuse functions, without extrapolating. Whatever the cluster leaves out, such as most of a molecule's binding by dispersion, stays the hybrid's. As a test of the cut, the change from r²SCAN+rVV10 to ωB97M-V in the barrier differs by 0.05 eV between cluster and slab, or 2% of that value.", "zero_point_terms": "They are harmonic, from the vibrations of 10 atoms at and around the reacting bonds, with all the others held. Each is for r²SCAN+rVV10's own states, and needn't suit a method whose value is between others.", "warnings": "The optimiser's points go through the program's interface for dynamics, which can warn of a trajectory's energy whenever the search jumps to an unrelated structure. A real change of electronic state at a given structure shows against its single point, and is then listed as a doubt."}, "known_errors": ["This sort of step hasn't been checked against measurements. Where 17 of our saddles' energies from the gas were set against experiments, mostly for small molecules on silicon and metals, r²SCAN+rVV10 was off by 0.38 eV on average (70% of their mean size), and too low in 16. On the same structures the error was 0.30 eV (55%) in rev-vdW-DF2, 0.28 eV (51%) in RPBE.", "In 94 random steps of this kind, a second search with two to four times the tries found a path more than 0.1 eV lower, or one with no barrier, in 6, where barriers averaged 1.0 eV. Six slower ones hadn't ended, and neither search can find a mechanism that wasn't among its routes.", "On our structures, mostly of non-metals, VASP's single points repeated 133 of r²SCAN+rVV10's barriers to 0.008 eV on average (1% of their mean size), and 159 reaction energies to 0.012 eV (1%). A finer k-mesh moved such values by under 0.01 eV on average (under 1%), and by 0.17 eV at most.", "Energies are electronic ones, extrapolated to no smearing, with no zero-point, thermal or entropy terms and no spin–orbit coupling. They hold for this slab and coverage, and the slab's size wasn't varied for this case."], "reacting_bonds": {"site_and_mechanism": "the two bonds swap partners", "bonds_to_form": ["P161–Si11", "H162–H159"], "bonds_to_break": ["P161–H162", "Si11–H159"]}, "outcome": "One saddle was found on the path.", "values": [{"quantity": "barrier", "definition": "The energy of the saddle less that of the path's start.", "eV": {"r²SCAN+rVV10": 2.11, "CCSD(T) on a cluster": 2.55, "HSE06-D3(BJ)": 2.15, "rev-vdW-DF2": 2.03, "RPBE": 2.08, "ωB97M-V": 2.59}, "agreement": "The slab's 4 methods with dispersion span 0.56 eV, or 27% of r²SCAN+rVV10's value.", "zero_point_term_to_add_eV": {"r²SCAN+rVV10": -0.09}}, {"quantity": "saddle's energy from the gas", "definition": "The energy of the saddle less that of the reactants apart. It's negative where the saddle lies below the gas's level.", "eV": {"r²SCAN+rVV10": 1.89, "CCSD(T) on a cluster": 2.27, "HSE06-D3(BJ)": 1.82, "rev-vdW-DF2": 1.81, "RPBE": 2.28, "ωB97M-V": 2.29}, "agreement": "The slab's 4 methods with dispersion agree on the sign, and span 0.48 eV, or 25% of r²SCAN+rVV10's value. RPBE, without dispersion, has the same sign as r²SCAN+rVV10.", "zero_point_term_to_add_eV": {"r²SCAN+rVV10": -0.05}}, {"quantity": "reverse barrier", "definition": "The energy of the saddle less that of the path's end.", "eV": {"r²SCAN+rVV10": 2.2, "CCSD(T) on a cluster": 2.56, "HSE06-D3(BJ)": 2.24, "rev-vdW-DF2": 2.16, "RPBE": 2.33, "ωB97M-V": 2.55}, "agreement": "The slab's 4 methods with dispersion span 0.39 eV, or 18% of r²SCAN+rVV10's value.", "zero_point_term_to_add_eV": {"r²SCAN+rVV10": 0.01}}, {"quantity": "largest rise", "definition": "Each method's own largest rise from one state to a later one, between the reactants and the products, among the states that it calculated. In r²SCAN+rVV10 it's from the path's start to the saddle.", "eV": {"r²SCAN+rVV10": 2.11, "CCSD(T) on a cluster": 2.55, "HSE06-D3(BJ)": 2.15, "rev-vdW-DF2": 2.03, "RPBE": 2.28, "ωB97M-V": 2.59}, "agreement": "The slab's 4 methods with dispersion span 0.56 eV, or 27% of r²SCAN+rVV10's value.", "zero_point_term_to_add_eV": {"r²SCAN+rVV10": -0.09}}, {"quantity": "adsorption energy", "definition": "The energy of the path's start less that of the reactants apart. It's negative where the gas binds, before it reacts. Only places near the reacting sites were searched.", "eV": {"r²SCAN+rVV10": -0.22, "CCSD(T) on a cluster": -0.29, "HSE06-D3(BJ)": -0.33, "rev-vdW-DF2": -0.21, "RPBE": 0.2, "ωB97M-V": -0.29}, "agreement": "The slab's 4 methods with dispersion agree on the sign, and span 0.12 eV, or 55% of r²SCAN+rVV10's value. RPBE, without dispersion, has the opposite sign to r²SCAN+rVV10.", "zero_point_term_to_add_eV": {"r²SCAN+rVV10": 0.05}}, {"quantity": "reaction energy", "definition": "The energy of the products apart less that of the reactants apart. It's negative where the step releases energy. The surface after was relaxed from this path's end, and may not be in its lowest form.", "eV": {"r²SCAN+rVV10": -0.28, "CCSD(T) on a cluster": -0.24, "HSE06-D3(BJ)": -0.36, "rev-vdW-DF2": -0.31, "RPBE": -0.07, "ωB97M-V": -0.21}, "agreement": "The slab's 4 methods with dispersion agree on the sign, and span 0.15 eV, or 54% of r²SCAN+rVV10's value. RPBE, without dispersion, has the same sign as r²SCAN+rVV10.", "zero_point_term_to_add_eV": {"r²SCAN+rVV10": -0.1}}, {"quantity": "reaction energy before anything leaves", "definition": "The energy of the path's end less that of the reactants apart.", "eV": {"r²SCAN+rVV10": -0.31, "CCSD(T) on a cluster": -0.29, "HSE06-D3(BJ)": -0.42, "rev-vdW-DF2": -0.35, "RPBE": -0.05, "ωB97M-V": -0.26}, "agreement": "The slab's 4 methods with dispersion agree on the sign, and span 0.16 eV, or 52% of r²SCAN+rVV10's value. RPBE, without dispersion, has the same sign as r²SCAN+rVV10.", "zero_point_term_to_add_eV": {"r²SCAN+rVV10": -0.05}}, {"quantity": "desorption energy of what leaves", "definition": "The energy of the products apart less that of the path's end. It includes the surface's relaxation afterwards, and no barrier to it was searched for.", "eV": {"r²SCAN+rVV10": 0.03, "CCSD(T) on a cluster": 0.04, "HSE06-D3(BJ)": 0.06, "rev-vdW-DF2": 0.04, "RPBE": -0.01, "ωB97M-V": 0.05}, "agreement": "The slab's 4 methods with dispersion agree on the sign, and span 0.03 eV.", "zero_point_term_to_add_eV": {"r²SCAN+rVV10": -0.05}}], "rate_constants": {"about": "log₁₀ of rates in s⁻¹ over one saddle at one site, by harmonic transition-state theory. Each takes its method's energies, and r²SCAN+rVV10's quantum vibrations of the atoms that the zero-point terms cover, with those under 50 cm⁻¹ raised to that. The spread is that of the methods with dispersion. It isn't the whole error, since tunnelling, other paths, anharmonic motion and the other atoms' entropy are left out. None is given where a barrier is too low for the theory, or from a molecule that the method binds by under 3kT. They haven't been checked against measurements, and aren't rates of growth or etching.", "tables": [{"of": "From the gas over the saddle. It's for a free site and an ideal gas at 1 Torr, and holds while adsorbed molecules mostly desorb again. None is given where they would mostly fill the site.", "rates": [{"celsius": 400, "log10_per_second": {"r²SCAN+rVV10": -11.3, "CCSD(T) on a cluster": -14.1, "HSE06-D3(BJ)": -10.7, "rev-vdW-DF2": -10.7, "RPBE": -14.1, "ωB97M-V": -14.3}, "spread_in_decades": 3.6}, {"celsius": 600, "log10_per_second": {"r²SCAN+rVV10": -7.9, "CCSD(T) on a cluster": -10.1, "HSE06-D3(BJ)": -7.5, "rev-vdW-DF2": -7.5, "RPBE": -10.2, "ωB97M-V": -10.3}, "spread_in_decades": 2.8}, {"celsius": 800, "log10_per_second": {"r²SCAN+rVV10": -5.8, "CCSD(T) on a cluster": -7.6, "HSE06-D3(BJ)": -5.5, "rev-vdW-DF2": -5.4, "RPBE": -7.6, "ωB97M-V": -7.7}, "spread_in_decades": 2.3}, {"celsius": 1000, "log10_per_second": {"r²SCAN+rVV10": -4.3, "CCSD(T) on a cluster": -5.8, "HSE06-D3(BJ)": -4.0, "rev-vdW-DF2": -4.0, "RPBE": -5.8, "ωB97M-V": -5.9}, "spread_in_decades": 1.9}]}, {"of": "From the path's start over the saddle. The molecule can desorb instead, so this doesn't rank gases by how readily they react.", "rates": [{"celsius": 400, "log10_per_second": {"r²SCAN+rVV10": null, "CCSD(T) on a cluster": -6.6, "HSE06-D3(BJ)": -3.6, "rev-vdW-DF2": null, "RPBE": null, "ωB97M-V": -6.8}}, {"celsius": 600, "log10_per_second": {"r²SCAN+rVV10": null, "CCSD(T) on a cluster": -2.4, "HSE06-D3(BJ)": 0.0, "rev-vdW-DF2": null, "RPBE": null, "ωB97M-V": -2.6}}, {"celsius": 800, "log10_per_second": {"r²SCAN+rVV10": null, "CCSD(T) on a cluster": null, "HSE06-D3(BJ)": 2.2, "rev-vdW-DF2": null, "RPBE": null, "ωB97M-V": null}}]}]}, "states": {"about": "All of these are r²SCAN+rVV10's, unless a key names another method. An atom's number is its place in the cell, and a bonded neighbour is any atom within about 1.3 times the sum of the covalent radii, which at a saddle can be a mere contact. Energies count from the surface before the step, with any arriving gas far away. An imaginary wavenumber is from DFT's curvature along a direction that the optimiser's model gave, so its size is a lower limit. Stiff vibrations are the harmonic ones above 1300 cm⁻¹, of the atoms around the reacting bonds alone. Bader's charges are left out where their basins were doubtful, and on a slab with covalent bonds between like atoms, where their signs can mislead. Löwdin's are on another scale, and are too positive by the electrons that their orbitals miss, as their mean shows. A slab's gap and edges are those of the whole thin slab at its k-points, surface states and underside included, so they aren't the material's own. Those points omit Γ, so they can overstate even the slab's gap, and serve only to compare states. Where a molecule has no bound empty level, its LUMO is a state of its box. The dipole is the whole cell's, and is positive where its positive end is on top.", "in_order": [{"state": "the surface before the step", "is": "a minimum", "lengths_Å": {"Si11–H159": 1.49}, "stiff_vibrations_per_cm": [2156, 2163], "bonded_neighbours_Å": {"Si11": "H159 1.49, Si27 2.34, Si12 2.39, Ge23 2.38", "H159": "Si11 1.49"}, "loewdin_charges_e": {"Si11": 0.17, "H159": -0.04, "mean of all atoms": 0.03}, "gap_eV": {"r²SCAN+rVV10": 1.87, "HSE06-D3(BJ)": 2.3}, "band_edges_from_the_vacuum_eV": {"r²SCAN+rVV10": {"highest_filled": -5.06, "lowest_empty": -3.19}, "HSE06-D3(BJ)": {"highest_filled": -5.27, "lowest_empty": -2.97}}, "dipole_e_Å": 0.24}, {"state": "the arriving gas", "is": "a molecule of PH₃", "lengths_Å": {"P161–H162": 1.42}, "stiff_vibrations_per_cm": [2395, 2403, 2405], "bonded_neighbours_Å": {"P161": "H162 1.42, H163 1.42, H164 1.42", "H162": "P161 1.42"}, "loewdin_charges_e": {"P161": 0.06, "H162": 0.04, "mean of all atoms": 0.05}, "homo_lumo_gap_eV": {"r²SCAN+rVV10": 6.77, "HSE06-D3(BJ)": 6.92}}, {"state": "the path's start", "is": "a minimum", "energy_eV": -0.22, "lengths_Å": {"P161–Si11": 3.85, "H162–H159": 2.57, "P161–H162": 1.42, "Si11–H159": 1.49}, "stiff_vibrations_per_cm": [2158, 2168, 2386, 2396, 2407], "bonded_neighbours_Å": {"Si11": "H159 1.49, Si27 2.34, Si12 2.39, Ge23 2.38", "H159": "Si11 1.49", "P161": "H162 1.42, H163 1.42, H164 1.42", "H162": "P161 1.42"}, "loewdin_charges_e": {"Si11": 0.17, "H159": -0.06, "P161": 0.06, "H162": 0.04, "mean of all atoms": 0.03}, "gap_eV": {"r²SCAN+rVV10": 1.87, "HSE06-D3(BJ)": 2.29}, "dipole_e_Å": 0.33}, {"state": "the saddle", "is": "a saddle", "energy_eV": 1.89, "lengths_Å": {"P161–Si11": 2.35, "H162–H159": 1.25, "P161–H162": 1.54, "Si11–H159": 1.79}, "angles_deg": {"H162–P161–Si11": 79, "H159–Si11–P161": 61, "P161–H162–H159": 102, "Si11–H159–H162": 113}, "imaginary_wavenumber_per_cm": 1382, "stiff_vibrations_per_cm": [1815, 2145, 2153, 2438], "bonded_neighbours_Å": {"Si11": "H159 1.79, Si27 2.35, Si12 2.41, P161 2.35, Ge23 2.43", "H159": "Si11 1.79", "P161": "H163 1.41, H164 1.45, H162 1.54, Si11 2.35", "H162": "P161 1.54"}, "loewdin_charges_e": {"Si11": 0.19, "H159": -0.13, "P161": 0.21, "H162": 0.1, "mean of all atoms": 0.03}, "gap_eV": {"r²SCAN+rVV10": 1.81, "HSE06-D3(BJ)": 2.23}, "dipole_e_Å": 0.44}, {"state": "the path's end", "is": "a minimum", "energy_eV": -0.31, "lengths_Å": {"P161–Si11": 2.27, "H162–H159": 0.74, "P161–H162": 3.24, "Si11–H159": 4.93}, "stiff_vibrations_per_cm": [2156, 2361, 2372, 4400], "bonded_neighbours_Å": {"Si11": "P161 2.27, Si27 2.35, Si12 2.40, Ge23 2.38", "H159": "H162 0.74", "P161": "H163 1.42, H164 1.42, Si11 2.27", "H162": "H159 0.74"}, "loewdin_charges_e": {"Si11": 0.16, "H159": 0.04, "P161": -0.01, "H162": 0.03, "mean of all atoms": 0.03}, "gap_eV": {"r²SCAN+rVV10": 1.86, "HSE06-D3(BJ)": 2.29}, "dipole_e_Å": 0.2}, {"state": "the surface after the step", "is": "a minimum", "lengths_Å": {"P161–Si11": 2.27}, "stiff_vibrations_per_cm": [2155, 2360, 2372], "bonded_neighbours_Å": {"Si11": "P161 2.27, Si27 2.35, Si12 2.40, Ge23 2.38", "P161": "H163 1.42, H164 1.42, Si11 2.27"}, "loewdin_charges_e": {"Si11": 0.16, "P161": -0.01, "mean of all atoms": 0.03}, "gap_eV": {"r²SCAN+rVV10": 1.86, "HSE06-D3(BJ)": 2.29}, "band_edges_from_the_vacuum_eV": {"r²SCAN+rVV10": {"highest_filled": -5.09, "lowest_empty": -3.22}, "HSE06-D3(BJ)": {"highest_filled": -5.3, "lowest_empty": -3.01}}, "dipole_e_Å": 0.2}, {"state": "the leaving gas", "is": "a molecule of H₂", "lengths_Å": {"H162–H159": 0.74}, "stiff_vibrations_per_cm": [4432], "bonded_neighbours_Å": {"H159": "H162 0.74", "H162": "H159 0.74"}, "loewdin_charges_e": {"H159": 0.04, "H162": 0.04, "mean of all atoms": 0.04}, "homo_lumo_gap_eV": {"r²SCAN+rVV10": 10.91, "HSE06-D3(BJ)": 11.49}}]}, "structures": {"about": "Positions in Å of the reacting groups and the atoms that hold them, with the vacuum along +z. The slab is periodic in its plane, so two bonded atoms may be printed a cell apart. The minima and saddles are r²SCAN+rVV10's.", "the path's start": "Si11 8.48 7.77 15.32; Si12 10.87 7.72 15.30; Ge23 7.81 5.80 14.16; Si27 7.85 9.63 14.03; H159 7.98 7.86 16.72; P161 5.76 6.16 17.53; H162 5.80 7.48 18.03; H163 6.84 5.73 18.35; H164 4.77 5.74 18.45", "the saddle": "Si11 8.46 7.85 15.39; Si12 10.86 7.68 15.31; Ge23 7.83 5.86 14.15; Si27 7.83 9.65 14.03; H159 8.69 8.95 16.78; P161 6.94 7.73 17.18; H162 7.67 9.05 17.49; H163 7.82 7.06 18.05; H164 5.78 6.91 17.50", "the path's end": "Si11 8.43 7.75 15.32; Si12 10.83 7.72 15.31; Ge23 7.81 5.80 14.12; Si27 7.85 9.63 14.03; H159 10.27 10.43 19.03; P161 7.64 7.96 17.43; H162 9.64 10.09 18.84; H163 7.89 6.60 17.78; H164 6.29 7.70 17.06"}, "run_times": ["relaxations with the learned potential PET-MAD and D3(BJ) (160 atoms): 22 s on 8 vCPUs (Intel Xeon).", "search for the step's paths with the learned potential PET-MAD and D3(BJ) (164 atoms): 5,950 s on 16 vCPUs (AMD EPYC).", "r²SCAN+rVV10 relaxation in our DFT code, with the learned potential PET-MAD choosing the steps, 5 runs (160 to 164 atoms): 112 to 263 s each on 16 vCPUs (AMD EPYC).", "r²SCAN+rVV10 single point in our DFT code, with a search for lower electronic states, 8 runs (160 to 164 atoms): 209 to 295 s each on 16 vCPUs (AMD EPYC).", "r²SCAN+rVV10 relaxation of a molecule in our DFT code, with the learned potential PET-MAD choosing the steps, 3 runs (2 to 4 atoms): 12 to 30 s each on 8 vCPUs (AMD EPYC).", "r²SCAN+rVV10 single point of a molecule in our DFT code, with a search for lower electronic states, 2 runs (2 to 4 atoms): 16 to 27 s each on 8 vCPUs (AMD EPYC).", "r²SCAN+rVV10 search for saddles and their ends in our DFT code, with the learned potential PET-MAD choosing the steps (164 atoms): 3,395 s on 16 vCPUs (AMD EPYC).", "rev-vdW-DF2 single point of a molecule in our DFT code, with a search for lower electronic states, 2 runs (2 to 4 atoms): 9 to 21 s each on 8 vCPUs (AMD EPYC).", "RPBE single point of a molecule in our DFT code, with a search for lower electronic states, 2 runs (2 to 4 atoms): 6 to 11 s each on 8 vCPUs (AMD EPYC).", "HSE06-D3(BJ) single point of a molecule in our DFT code, with a search for lower electronic states, 2 runs (2 to 4 atoms): 10 to 16 s each on 8 vCPUs (AMD EPYC).", "ωB97M-V single point of a molecule in our DFT code, with a search for lower electronic states, 2 runs (2 to 4 atoms): 29 to 55 s each on 8 vCPUs (AMD EPYC).", "rev-vdW-DF2 single point in our DFT code, with a search for lower electronic states (160 atoms): 110 s on 16 vCPUs (AMD EPYC).", "RPBE single point in our DFT code, with a search for lower electronic states (160 atoms): 153 s on 16 vCPUs (AMD EPYC).", "HSE06-D3(BJ) single point in our DFT code, with a search for lower electronic states (160 atoms): 28 s on one H200.", "ωB97M-V single point in our DFT code, with a search for lower electronic states (160 atoms): 94 s on one H200.", "rev-vdW-DF2 single points on 4 structures in our DFT code, with a search for lower electronic states (164 atoms): 660 s on 16 vCPUs (AMD EPYC).", "RPBE single points on 4 structures in our DFT code, with a search for lower electronic states (164 atoms): 696 s on 16 vCPUs (AMD EPYC).", "HSE06-D3(BJ) single points on 4 structures in our DFT code, with a search for lower electronic states (164 atoms): 115 s on one H200.", "ωB97M-V single points on 4 structures in our DFT code, with a search for lower electronic states (164 atoms): 401 s on one H200.", "r²SCAN+rVV10 force constants by finite differences in our DFT code, 5 runs (160 to 164 atoms): 844 to 1,873 s each on 16 vCPUs (AMD EPYC).", "r²SCAN+rVV10 force constants by finite differences in our DFT code, 2 runs (2 to 4 atoms): 36 to 40 s each on 8 vCPUs (AMD EPYC).", "single points of a molecule or a capped cluster in HSE06-D3(BJ), ωB97M-V, r²SCAN+rVV10, in a triple-zeta basis, in our DFT code, 7 runs (2 to 18 atoms): 3 to 20 s each on 8 vCPUs (AMD EPYC, Intel Xeon).", "CCSD(T) of a molecule or a capped cluster in a triple-zeta basis, with MP2 in a quadruple-zeta one, in our DFT code, 3 runs (2 to 14 atoms): 3 to 43 s each on 8 vCPUs (AMD EPYC, Intel Xeon).", "CCSD(T) of a molecule or a capped cluster in a triple-zeta basis, with MP2 in a quadruple-zeta one, in our DFT code, 4 runs (16 to 18 atoms): 49 to 73 s each on 16 vCPUs (AMD EPYC)."]}